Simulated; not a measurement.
{"formula": "Cu6FeO8", "space_group": "Fm-3m", "property": "plasma frequency and Fermi velocity", "method": {"name": "r²SCAN+U (U = 3 eV on Cu and 2.5 eV on Fe)", "program": "The DFT code and BoltzTraP2 26.3.1", "known_error": "In our tests on 28 metals, its plasma frequencies missed the measured ones by 13% in the median and were mostly too high, most of all in the magnets Fe and FeSn, at 1.7 and 2.6 times the measured."}, "notes": ["These figures depend on the U, and this method can leave a real Mott insulator metallic.", "These are the figures of the magnetic order that is given, and can change much with that order.", "The remaining notes are on the crystal's structure and ground state.", "r²SCAN+U can choose the wrong magnetic order, or give one to a crystal that really has none."], "caution": "Some of these results are doubtful; see the notes after them.", "values": {"plasma_frequency_eV": null, "rms_fermi_velocity_1e5_m_per_s": null, "resistivity_times_mean_free_path_1e-16_ohm_m2": null, "spin_polarisation_of_current_percent": null}, "structure": {"cell": {"a": 9.059}, "sites": [["Cu", "24d", 0, 0.25, 0.25], ["Fe", "4a", 0, 0, 0], ["O", "32f", 0.1388, 0.1388, 0.1388]], "relaxed_in": "r²SCAN+U (U = 3 eV on Cu and 2.5 eV on Fe)", "starting_structure": "a calculated one, made by putting other elements into a structure from the Materials Project or the Crystallography Open Database and relaxing it with the learned potential PET-OMat"}, "ground_state": {"method": "r²SCAN+U", "program": "dft", "energy_above_hull_meV_per_atom": 80, "magnetic_order": "ferrimagnetic", "kind_of_order_is_decided_in_this_method": false}, "notes_on_the_results": {"notes": ["BoltzTraP2 interpolated the bands from 6315 irreducible k-points. The sums over the Fermi surface are at 300 K, without spin–orbit coupling, averaged over magnetic domains. The plasma frequency is Drude's, unscreened. All electrons are taken to have one mean free path λ, which isn't calculated. Correlations that make electrons heavier are left out. The figures below failed a check, so they are only a guide, and aren't given as values.", "The plasma frequency is 0.15 eV in all directions. The root-mean-square velocity is 1.45 × 10⁵ m/s.", "The resistivity times λ is 3700 × 10⁻¹⁶ Ω m² in all directions. A product of over 999 isn't given as a value, since it is only rough, and the k-mesh's noise can make it far too low.", "The mean plasma frequency is 0.02 eV for the majority spin and 0.14 eV for the minority spin, which add in squares. In these sums the two spins have 0.00 and 0.00 states per eV and atom. With one relaxation time, the current's spin polarisation is 95%, in favour of the minority spin.", "With under 0.02 states per eV and atom at the Fermi level the sums are unsure, since the k-meshes may miss or misjudge such small pockets of carriers. The valence and conduction bands overlap by next to nothing, if at all, so the number of carriers depends strongly on the temperature.", "A plasma frequency under 0.2 eV may be mostly the k-mesh's noise.", "The remaining notes are on the crystal's structure and ground state.", "The magnetic order is undecided, since the lowest states are too close to rank with confidence.", "In its magnetic order, a distortion strains the crystal by up to 1.2% and shifts atoms by up to 0.07 Å, which is averaged out in the structure that is given.", "The crystal comes out as a metal with its U, which suits insulators: a U favours moments, and an order of charges or orbitals that would open a gap can be missed."]}, "run_times": {"this_property": ["r²SCAN+U single point with band energies, 29 runs (15 atoms, 8×8×8 k-mesh, spin-polarised): from 35 s (bands at 320 k-points) to 2.6 min (bands at 421 k-points) on 16 vCPUs, summing to 38 min.", "BoltzTraP2, band interpolation and Boltzmann transport, 4 runs (15 atoms, 6 bands): from 3 s (113 irreducible k-points) to 18 s (2,211 irreducible k-points) on 4 vCPUs, summing to 29 s.", "BoltzTraP2, band interpolation and Boltzmann transport (15 atoms, 6 bands, 6,315 irreducible k-points): 97 s on 32 vCPUs (AMD EPYC).", "Together these used 11 vCPU-hours."]}}